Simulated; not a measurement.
{"formula": "ScTi2Te4", "space_group": "C2/m", "property": "plasma frequency and Fermi velocity", "method": {"name": "r²SCAN+rVV10", "program": "The DFT code and BoltzTraP2 26.3.1", "known_error": "In our tests on 28 metals, its plasma frequencies missed the measured ones by 13% in the median and were mostly too high, most of all in the magnets Fe and FeSn, at 1.7 and 2.6 times the measured."}, "notes": ["BoltzTraP2 interpolated the bands from 414 irreducible k-points. The sums over the Fermi surface are at 300 K, without spin–orbit coupling. The plasma frequency is Drude's, unscreened. All electrons are taken to have one mean free path λ, which isn't calculated. Correlations that make electrons heavier are left out.", "These are the figures of the magnetic order that is given, and can change much with that order.", "The remaining notes are on the crystal's structure and ground state.", "r²SCAN+rVV10 can give a metal moments that are too large, or that the real one lacks, and can choose the wrong order."], "caution": "The crystal's structure or ground state is in some doubt; see the notes after the results.", "values": {"plasma_frequency_eV": 1.21, "rms_fermi_velocity_1e5_m_per_s": 1.88, "resistivity_times_mean_free_path_1e-16_ohm_m2": 66.2, "lowest_plasma_frequency_eV": 0.42, "highest_plasma_frequency_eV": 1.95, "resistivity_times_mean_free_path_along_best_axis_1e-16_ohm_m2": 26.1, "resistivity_times_mean_free_path_along_worst_axis_1e-16_ohm_m2": 447}, "structure": {"cell": {"a": 14.841, "b": 3.942, "c": 7.012, "beta": 116.63}, "sites": [["Sc", "2a", 0, 0, 0], ["Ti", "4i", 0.253, 0, 0.2981], ["Te", "4i", 0.1137, 0, 0.458], ["Te", "4i", 0.3602, 0, 0.0256]], "relaxed_in": "r²SCAN+rVV10", "starting_structure": "a calculated one from the Alexandria database"}, "ground_state": {"method": "r²SCAN+rVV10", "program": "dft", "energy_above_hull_meV_per_atom": 7, "magnetic_order": "antiferromagnetic", "kind_of_order_is_decided_in_this_method": false}, "notes_on_the_results": {"notes": ["The plasma frequency is 1.95 eV along b, 0.64 at 12° from the normal to the ab plane and 0.42 at 12° from a, with a root mean square of 1.21. On their own k-mesh, these sums have 0.42 states per eV and atom at the Fermi level.", "The resistivity times λ is 26.1 × 10⁻¹⁶ Ω m² along b, 207 at 14° from the normal to the ab plane and 447 at 14° from a, with a harmonic mean of 66.2.", "The remaining notes are on the crystal's structure and ground state.", "The magnetic order is undecided, since the lowest states are too close to rank with confidence."]}, "run_times": {"this_property": ["r²SCAN+rVV10 single point with band energies, 5 runs (14 atoms, 320 k-points, spin-polarised): from 52 s (bands at 65 k-points) to 2.4 min (bands at 320 k-points) on 16 vCPUs (AMD EPYC), summing to 7.6 min.", "BoltzTraP2, band interpolation and Boltzmann transport, 3 runs (14 atoms, 14 bands): from 3 s (65 irreducible k-points) to 5 s (414 irreducible k-points) on 4 vCPUs (AMD EPYC), summing to 11 s.", "Together these used 2.0 vCPU-hours."]}}